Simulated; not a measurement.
{"material": "amorphous P₂O₅ on Ge", "family": "amorphous insulators on silicon, germanium and other cubic channels", "design": {"channel": "Ge", "host": "P", "guest": null, "share": 0.1, "nitrogen": 0}, "what": "one periodic stack of amorphous P₂O₅ and Ge(001), with two interfaces", "formula": "Ge88O111P38", "method": "A stack is periodic, with two abrupt interfaces on Ge(001), and has no native oxide, interlayer, hydrogen or fixed charge. The insulator has just enough extra anions to take the electrons of the faces' cut bonds. The insulator was melted and quenched between the faces by the learned potential PET-MAD, with every mass set to 25 u, under restraints that keep the channel whole, its back bonds free of anions, the anions apart and the film unpolarised. Then r²SCAN relaxed it for up to about eight steps at one k-point, with the channel's inner planes held, and lined up the two sides by the potentials at their atoms. The insulator's edges are medians over 6 cells of the glass alone, which PET-MAD quenched and r²SCAN relaxed. They are from PBE0 with 1/ε∞ of exact exchange, in one snapshot of PET-MAD's zero-point and 300 K vibrations. The channel's edges are HSE06's at r²SCAN's lattice, with the valence edge raised as spin–orbit coupling raises r²SCAN's. The code is our DFT code, but for the channel's lattice and spin–orbit shift and the glass's ε∞, which are VASP's.", "check_against_measurements": {"summary": "This method failed its check, against internal photoemission from one group on 12 channels and photoemission from seven groups on silicon. Between channels, a change in the insulator's conduction edge over the channel's valence edge was 0.68 eV off (root mean square), where 0.5 was allowed and predicting no change gives 0.70. A change of insulator was 0.69 eV off for electrons, against 0.64, and 0.87 for holes, against 0.92. Without silica, both were about twice as far off as predicting no change. Against internal photoemission, the conduction edges of insulators other than silica lay 0.5 eV too low on silicon, on average, and 0.5 eV too high on germanium. Barriers for holes were 0.7 eV too high on average, and Al₂O₃'s and HfO₂'s on silicon 0.9 to 2.3 eV too high. Nine of the alloy channels weren't compared, SiGe among them. The channel's gap, which the barrier for electrons subtracts, is unchecked, as are the density, the permittivity and the bonds.", "properties": {}}, "caveats": ["The potential feels no long-range field, and it sets where the ions near the interface end up, and so the interface's dipole. Melting eight pairs again in r²SCAN moved their mean barriers by up to 0.7 eV, and the standard errors leave that out.", "A stack has a gap if r²SCAN gives it over 0.3 eV at its one k-point. The others are averaged in, and the mean is unsound if they are the majority.", "By our own rule, a cell is partly crystallised if its cations' strongest Bragg peak is over half a perfect crystal's. Glassy ones have 0.15 to 0.4 of it, and some lie between.", "The hybrid's gaps of these glasses can miss those of real films by about 2 eV either way. Silica's is 9.9 eV against a measured 8.9 (Afanas'ev and Stesmans, 2000)."], "this_stack": {"electron_barrier_ev": null, "hole_barrier_ev": null, "r2scan_gap_at_one_k_point_ev": 0.097}, "mean_of_all_stacks": {"electron_barrier_ev": null, "hole_barrier_ev": null, "percent_with_a_gap": 20.0}, "partly_crystallised": false, "strongest_bragg_peak_of_the_cations": 0.217, "mean_atom_of_the_channel_faces": {"bonds_to_insulator_anions": 2.062, "bonds_to_insulator_cations": 0.0, "bonds_along_the_face": 0.0, "share_with_under_four_bonds": 0.062}, "largest_force_left_ev_angstrom": 0.094, "quench_ps": 13.8, "structure_from_learned_potential": {"lattice_angstrom": [[11.361, 0.0, 0.0], [0.0, 11.361, 0.0], [0.0, 0.0, 39.531]], "sites_fractional": [["Ge", 0.9701, 0.0265, 0.3514], ["Ge", 0.2793, 0.2729, 0.3579], ["Ge", 0.0223, 0.5221, 0.3588], ["Ge", 0.2235, 0.7295, 0.3588], ["Ge", 0.5298, 0.0225, 0.3594], ["Ge", 0.6959, 0.26, 0.3746], ["Ge", 0.4722, 0.4907, 0.3591], ["Ge", 0.7666, 0.7489, 0.3578], ["Ge", 0.1258, 0.3736, 0.3244], ["Ge", 0.3821, 0.1251, 0.3236], ["Ge", 0.1128, 0.8795, 0.3256], ["Ge", 0.3685, 0.6297, 0.3226], ["Ge", 0.622, 0.3804, 0.3262], ["Ge", 0.8439, 0.159, 0.3203], ["Ge", 0.6388, 0.8826, 0.3239], ["Ge", 0.8838, 0.6235, 0.3216], ["Ge", 0.9998, 0.2506, 0.2874], ["Ge", 0.2487, 0.9989, 0.2894], ["Ge", 0.0019, 0.7531, 0.2868], ["Ge", 0.2489, 0.4995, 0.2875], ["Ge", 0.5038, 0.2522, 0.2881], ["Ge", 0.7555, 0.0049, 0.286], ["Ge", 0.5038, 0.7548, 0.2894], ["Ge", 0.7515, 0.4987, 0.2888], ["Ge", 0.125, 0.125, 0.2515], ["Ge", 0.375, 0.375, 0.2515], ["Ge", 0.125, 0.625, 0.2515], ["Ge", 0.375, 0.875, 0.2515], ["Ge", 0.625, 0.125, 0.2515], ["Ge", 0.875, 0.375, 0.2515], ["Ge", 0.625, 0.625, 0.2515], ["Ge", 0.875, 0.875, 0.2515], ["Ge", 0.0, 0.0, 0.2155], ["Ge", 0.25, 0.25, 0.2155], ["Ge", 0.0, 0.5, 0.2155], ["Ge", 0.25, 0.75, 0.2155], ["Ge", 0.5, 0.0, 0.2155], ["Ge", 0.75, 0.25, 0.2155], ["Ge", 0.5, 0.5, 0.2155], ["Ge", 0.75, 0.75, 0.2155], ["Ge", 0.125, 0.375, 0.1796], ["Ge", 0.375, 0.125, 0.1796], ["Ge", 0.125, 0.875, 0.1796], ["Ge", 0.375, 0.625, 0.1796], ["Ge", 0.625, 0.375, 0.1796], ["Ge", 0.875, 0.125, 0.1796], ["Ge", 0.625, 0.875, 0.1796], ["Ge", 0.875, 0.625, 0.1796], ["Ge", 0.0, 0.25, 0.1437], ["Ge", 0.25, 0.0, 0.1437], ["Ge", 0.0, 0.75, 0.1437], ["Ge", 0.25, 0.5, 0.1437], ["Ge", 0.5, 0.25, 0.1437], ["Ge", 0.75, 0.0, 0.1437], ["Ge", 0.5, 0.75, 0.1437], ["Ge", 0.75, 0.5, 0.1437], ["Ge", 0.125, 0.125, 0.1078], ["Ge", 0.375, 0.375, 0.1078], ["Ge", 0.125, 0.625, 0.1078], ["Ge", 0.375, 0.875, 0.1078], ["Ge", 0.625, 0.125, 0.1078], ["Ge", 0.875, 0.375, 0.1078], ["Ge", 0.625, 0.625, 0.1078], ["Ge", 0.875, 0.875, 0.1078], ["Ge", 0.0041, 0.0014, 0.0723], ["Ge", 0.2484, 0.2523, 0.0715], ["Ge", 0.0018, 0.5058, 0.0712], ["Ge", 0.2516, 0.7487, 0.0702], ["Ge", 0.5045, 0.9933, 0.0725], ["Ge", 0.751, 0.2503, 0.0718], ["Ge", 0.4996, 0.5045, 0.0713], ["Ge", 0.7423, 0.755, 0.0706], ["Ge", 0.1393, 0.3931, 0.0355], ["Ge", 0.3839, 0.1251, 0.0396], ["Ge", 0.1281, 0.8845, 0.0339], ["Ge", 0.4015, 0.6494, 0.0336], ["Ge", 0.6304, 0.3786, 0.0359], ["Ge", 0.8823, 0.1286, 0.0378], ["Ge", 0.601, 0.8592, 0.0318], ["Ge", 0.8793, 0.6384, 0.0359], ["Ge", 0.9896, 0.2817, 0.0052], ["Ge", 0.2665, 0.0104, 0.9998], ["Ge", 0.9658, 0.7987, 0.0006], ["Ge", 0.3037, 0.4872, 0.0001], ["Ge", 0.4932, 0.2563, 0.0029], ["Ge", 0.7547, 0.9967, 0.0051], ["Ge", 0.6134, 0.6892, 0.9746], ["Ge", 0.7805, 0.485, 0.0022], ["O", 0.8896, 0.386, 0.9892], ["O", 0.2101, 0.4672, 0.7315], ["P", 0.6989, 0.3964, 0.7714], ["O", 0.7319, 0.1052, 0.9723], ["P", 0.3157, 0.948, 0.6642], ["O", 0.2099, 0.0734, 0.7366], ["O", 0.2311, 0.8593, 0.7337], ["O", 0.8376, 0.8765, 0.9892], ["O", 0.1753, 0.6664, 0.709], ["O", 0.0464, 0.019, 0.6142], ["O", 0.3698, 0.6974, 0.8341], ["O", 0.6529, 0.6579, 0.3748], ["P", 0.8116, 0.3204, 0.6544], ["O", 0.7095, 0.7393, 0.7505], ["O", 0.7733, 0.2736, 0.6915], ["O", 0.4617, 0.501, 0.814], ["O", 0.2256, 0.7269, 0.9898], ["O", 0.0327, 0.3003, 0.4221], ["P", 0.5908, 0.4375, 0.6531], ["O", 0.1206, 0.2513, 0.8578], ["P", 0.0606, 0.3683, 0.6426], ["O", 0.1465, 0.4204, 0.6657], ["O", 0.1567, 0.7271, 0.4698], ["O", 0.274, 0.8486, 0.5177], ["O", 0.3473, 0.9033, 0.9733], ["O", 0.4379, 0.2906, 0.8374], ["P", 0.6287, 0.6517, 0.7624], ["P", 0.2778, 0.7935, 0.961], ["O", 0.2735, 0.2852, 0.9092], ["O", 0.2252, 0.1067, 0.9658], ["O", 0.4606, 0.9427, 0.3936], ["P", 0.1325, 0.1074, 0.6337], ["O", 0.2049, 0.0417, 0.6607], ["O", 0.5771, 0.632, 0.8521], ["O", 0.0917, 0.7891, 0.5316], ["O", 0.9342, 0.3736, 0.6627], ["O", 0.6214, 0.4164, 0.8508], ["P", 0.6462, 0.2752, 0.7079], ["O", 0.6032, 0.1681, 0.7228], ["P", 0.6035, 0.6261, 0.4114], ["O", 0.3611, 0.7222, 0.9378], ["O", 0.0777, 0.1147, 0.3756], ["O", 0.9932, 0.9029, 0.4318], ["P", 0.7659, 0.8843, 0.8574], ["P", 0.6287, 0.1134, 0.9453], ["O", 0.7182, 0.8964, 0.897], ["O", 0.2887, 0.5232, 0.9558], ["P", 0.1579, 0.8168, 0.4956], ["O", 0.6112, 0.7651, 0.9355], ["O", 0.7646, 0.9112, 0.4374], ["O", 0.3079, 0.7812, 0.3946], ["P", 0.8616, 0.8985, 0.4141], ["P", 0.1599, 0.8033, 0.7029], ["O", 0.5415, 0.6909, 0.7917], ["O", 0.5667, 0.3333, 0.6793], ["O", 0.0995, 0.1444, 0.9136], ["O", 0.8969, 0.5774, 0.9175], ["O", 0.8498, 0.2674, 0.3865], ["P", 0.0534, 0.7936, 0.9267], ["P", 0.4739, 0.6382, 0.823], ["O", 0.3935, 0.9777, 0.7641], ["O", 0.0412, 0.8426, 0.6971], ["O", 0.1267, 0.6225, 0.3763], ["P", 0.3951, 0.5812, 0.937], ["O", 0.7026, 0.5352, 0.4235], ["O", 0.2477, 0.829, 0.6715], ["O", 0.1317, 0.0755, 0.4381], ["O", 0.6547, 0.1689, 0.9133], ["O", 0.5718, 0.5558, 0.6745], ["O", 0.9223, 0.6842, 0.8056], ["P", 0.0948, 0.1251, 0.9531], ["O", 0.9888, 0.8761, 0.9063], ["O", 0.831, 0.3757, 0.4416], ["P", 0.6694, 0.5386, 0.8606], ["O", 0.1063, 0.9413, 0.4853], ["O", 0.59, 0.341, 0.7921], ["P", 0.2122, 0.8078, 0.5531], ["P", 0.2464, 0.3355, 0.723], ["P", 0.2729, 0.59, 0.7279], ["P", 0.0285, 0.0043, 0.4579], ["O", 0.0541, 0.0776, 0.5486], ["O", 0.6349, 0.405, 0.4731], ["O", 0.4199, 0.5429, 0.9028], ["P", 0.7917, 0.4869, 0.9232], ["O", 0.2034, 0.1284, 0.5994], ["O", 0.6386, 0.3268, 0.4126], ["O", 0.4891, 0.8821, 0.8928], ["O", 0.5236, 0.1721, 0.9658], ["O", 0.7399, 0.5269, 0.958], ["O", 0.2544, 0.2048, 0.4003], ["O", 0.7976, 0.2348, 0.6277], ["P", 0.1704, 0.2426, 0.8914], ["O", 0.1952, 0.9251, 0.575], ["O", 0.3635, 0.9888, 0.6996], ["O", 0.0176, 0.03, 0.9652], ["O", 0.8532, 0.9757, 0.8517], ["O", 0.5429, 0.5942, 0.7352], ["O", 0.058, 0.25, 0.9657], ["O", 0.6553, 0.3852, 0.7336], ["P", 0.8902, 0.6609, 0.8402], ["P", 0.5169, 0.3777, 0.8243], ["O", 0.0917, 0.6712, 0.9091], ["P", 0.5941, 0.88, 0.9135], ["O", 0.0781, 0.4487, 0.9047], ["O", 0.4966, 0.5469, 0.4008], ["O", 0.6315, 0.1197, 0.3787], ["P", 0.6931, 0.4076, 0.4407], ["O", 0.5252, 0.431, 0.6221], ["O", 0.3406, 0.316, 0.6992], ["O", 0.2444, 0.9866, 0.3898], ["O", 0.4982, 0.5781, 0.9635], ["O", 0.868, 0.7815, 0.3924], ["O", 0.6893, 0.5458, 0.8992], ["O", 0.8731, 0.9966, 0.3864], ["O", 0.591, 0.9772, 0.9438], ["P", 0.1581, 0.1868, 0.7555], ["O", 0.5786, 0.722, 0.4344], ["O", 0.3931, 0.9499, 0.6355], ["O", 0.845, 0.7509, 0.8657], ["O", 0.3159, 0.639, 0.7594], ["O", 0.6843, 0.5337, 0.7781], ["O", 0.8124, 0.3488, 0.78], ["O", 0.3316, 0.917, 0.4463], ["O", 0.8158, 0.3653, 0.9154], ["O", 0.9319, 0.4734, 0.3933], ["O", 0.4912, 0.7575, 0.692], ["O", 0.0017, 0.7423, 0.96], ["O", 0.1815, 0.8445, 0.9363], ["O", 0.3702, 0.5681, 0.6994], ["P", 0.4954, 0.6327, 0.699], ["O", 0.3772, 0.3778, 0.3733], ["O", 0.2613, 0.7148, 0.5732], ["O", 0.9887, 0.5847, 0.8598], ["P", 0.9205, 0.3501, 0.4116], ["P", 0.1164, 0.0385, 0.5782], ["O", 0.3801, 0.3538, 0.992], ["P", 0.3091, 0.9759, 0.7371], ["O", 0.7312, 0.4376, 0.6515], ["P", 0.1744, 0.0977, 0.4018], ["O", 0.6713, 0.8422, 0.8354], ["O", 0.0473, 0.3766, 0.6062], ["O", 0.0744, 0.1635, 0.7818], ["O", 0.0769, 0.2104, 0.6503], ["P", 0.02, 0.5594, 0.8978], ["O", 0.1235, 0.2645, 0.7219], ["O", 0.2691, 0.2747, 0.7603], ["P", 0.3436, 0.902, 0.41], ["O", 0.785, 0.5556, 0.8417], ["O", 0.937, 0.0804, 0.4702]]}, "structure_after_r2scan": {"lattice_angstrom": [[11.361, 0.0, 0.0], [0.0, 11.361, 0.0], [0.0, 0.0, 39.531]], "sites_fractional": [["Ge", 0.9637, 0.0272, 0.3486], ["Ge", 0.2742, 0.2706, 0.3564], ["Ge", 0.0197, 0.5243, 0.3562], ["Ge", 0.2165, 0.7311, 0.3568], ["Ge", 0.5229, 0.0248, 0.361], ["Ge", 0.6844, 0.268, 0.3746], ["Ge", 0.4605, 0.4906, 0.3566], ["Ge", 0.7615, 0.7363, 0.3595], ["Ge", 0.1205, 0.3709, 0.324], ["Ge", 0.3805, 0.124, 0.3231], ["Ge", 0.1093, 0.8825, 0.3247], ["Ge", 0.3601, 0.6309, 0.3209], ["Ge", 0.6162, 0.3842, 0.3261], ["Ge", 0.8383, 0.162, 0.3191], ["Ge", 0.6328, 0.8769, 0.3276], ["Ge", 0.8834, 0.629, 0.3202], ["Ge", 0.9969, 0.2479, 0.2862], ["Ge", 0.2483, 0.9988, 0.2885], ["Ge", 0.0028, 0.755, 0.2854], ["Ge", 0.2449, 0.4959, 0.2866], ["Ge", 0.5032, 0.2523, 0.2877], ["Ge", 0.7507, 0.9995, 0.287], ["Ge", 0.502, 0.7537, 0.2891], ["Ge", 0.7505, 0.4986, 0.2884], ["Ge", 0.125, 0.125, 0.2515], ["Ge", 0.375, 0.375, 0.2515], ["Ge", 0.125, 0.625, 0.2515], ["Ge", 0.375, 0.875, 0.2515], ["Ge", 0.625, 0.125, 0.2515], ["Ge", 0.875, 0.375, 0.2515], ["Ge", 0.625, 0.625, 0.2515], ["Ge", 0.875, 0.875, 0.2515], ["Ge", 0.0, 0.0, 0.2155], ["Ge", 0.25, 0.25, 0.2155], ["Ge", 0.0, 0.5, 0.2155], ["Ge", 0.25, 0.75, 0.2155], ["Ge", 0.5, 0.0, 0.2155], ["Ge", 0.75, 0.25, 0.2155], ["Ge", 0.5, 0.5, 0.2155], ["Ge", 0.75, 0.75, 0.2155], ["Ge", 0.125, 0.375, 0.1796], ["Ge", 0.375, 0.125, 0.1796], ["Ge", 0.125, 0.875, 0.1796], ["Ge", 0.375, 0.625, 0.1796], ["Ge", 0.625, 0.375, 0.1796], ["Ge", 0.875, 0.125, 0.1796], ["Ge", 0.625, 0.875, 0.1796], ["Ge", 0.875, 0.625, 0.1796], ["Ge", 0.0, 0.25, 0.1437], ["Ge", 0.25, 0.0, 0.1437], ["Ge", 0.0, 0.75, 0.1437], ["Ge", 0.25, 0.5, 0.1437], ["Ge", 0.5, 0.25, 0.1437], ["Ge", 0.75, 0.0, 0.1437], ["Ge", 0.5, 0.75, 0.1437], ["Ge", 0.75, 0.5, 0.1437], ["Ge", 0.125, 0.125, 0.1078], ["Ge", 0.375, 0.375, 0.1078], ["Ge", 0.125, 0.625, 0.1078], ["Ge", 0.375, 0.875, 0.1078], ["Ge", 0.625, 0.125, 0.1078], ["Ge", 0.875, 0.375, 0.1078], ["Ge", 0.625, 0.625, 0.1078], ["Ge", 0.875, 0.875, 0.1078], ["Ge", 0.004, 0.9997, 0.0726], ["Ge", 0.2485, 0.2508, 0.0716], ["Ge", 0.004, 0.5014, 0.0705], ["Ge", 0.25, 0.7493, 0.0705], ["Ge", 0.5041, 0.9921, 0.0733], ["Ge", 0.7508, 0.2493, 0.0723], ["Ge", 0.5038, 0.501, 0.0712], ["Ge", 0.7443, 0.7501, 0.0712], ["Ge", 0.1374, 0.3837, 0.0331], ["Ge", 0.3811, 0.1195, 0.0402], ["Ge", 0.1233, 0.8779, 0.034], ["Ge", 0.4021, 0.6483, 0.0355], ["Ge", 0.6289, 0.3715, 0.0347], ["Ge", 0.875, 0.1214, 0.0383], ["Ge", 0.5926, 0.8462, 0.0346], ["Ge", 0.8779, 0.6335, 0.0357], ["Ge", 0.9812, 0.2715, 0.0038], ["Ge", 0.2614, 0.0023, 0.002], ["Ge", 0.9631, 0.7909, 0.0001], ["Ge", 0.305, 0.4865, 0.0002], ["Ge", 0.4874, 0.2496, 0.0034], ["Ge", 0.7472, 0.9821, 0.0071], ["Ge", 0.6162, 0.7071, 0.9647], ["Ge", 0.7777, 0.4826, 0.0022], ["O", 0.8885, 0.3856, 0.9899], ["O", 0.1542, 0.4271, 0.7295], ["P", 0.667, 0.3919, 0.7736], ["O", 0.7203, 0.0941, 0.9751], ["P", 0.2323, 0.9261, 0.666], ["O", 0.1134, 0.0324, 0.7423], ["O", 0.1586, 0.8227, 0.7356], ["O", 0.8342, 0.869, 0.9892], ["O", 0.1282, 0.6281, 0.708], ["O", 0.0008, 0.0381, 0.6037], ["O", 0.3553, 0.6983, 0.8408], ["O", 0.6823, 0.6088, 0.3748], ["P", 0.7426, 0.2959, 0.6514], ["O", 0.6562, 0.7311, 0.7466], ["O", 0.7082, 0.2449, 0.6882], ["O", 0.43, 0.4961, 0.8197], ["O", 0.2193, 0.7272, 0.9878], ["O", 0.0233, 0.3136, 0.4198], ["P", 0.5198, 0.418, 0.6572], ["O", 0.1626, 0.1875, 0.8589], ["P", 0.9912, 0.3554, 0.6407], ["O", 0.0704, 0.4164, 0.6637], ["O", 0.1106, 0.7404, 0.4695], ["O", 0.2396, 0.8567, 0.5158], ["O", 0.328, 0.9087, 0.9689], ["O", 0.4139, 0.281, 0.8399], ["P", 0.5848, 0.6414, 0.7617], ["P", 0.2652, 0.7927, 0.9582], ["O", 0.2546, 0.2788, 0.9163], ["O", 0.2063, 0.1189, 0.9755], ["O", 0.4458, 0.9654, 0.397], ["P", 0.0764, 0.102, 0.6323], ["O", 0.1168, 0.0111, 0.6591], ["O", 0.5684, 0.6245, 0.8512], ["O", 0.0572, 0.8053, 0.5321], ["O", 0.862, 0.3571, 0.6594], ["O", 0.6005, 0.406, 0.8504], ["P", 0.5983, 0.264, 0.7119], ["O", 0.5546, 0.1642, 0.7304], ["P", 0.6004, 0.6238, 0.4074], ["O", 0.3523, 0.7233, 0.9354], ["O", 0.0592, 0.1138, 0.3769], ["O", 0.9746, 0.921, 0.4287], ["P", 0.7278, 0.8858, 0.8487], ["P", 0.6211, 0.1052, 0.9472], ["O", 0.6898, 0.9164, 0.888], ["O", 0.2903, 0.5246, 0.9559], ["P", 0.1186, 0.8294, 0.4953], ["O", 0.5931, 0.7639, 0.9228], ["O", 0.7472, 0.9337, 0.4337], ["O", 0.3133, 0.7886, 0.3892], ["P", 0.8437, 0.9044, 0.4115], ["P", 0.0917, 0.762, 0.7049], ["O", 0.5029, 0.6795, 0.7923], ["O", 0.5052, 0.328, 0.688], ["O", 0.1131, 0.1061, 0.9165], ["O", 0.8809, 0.5714, 0.9108], ["O", 0.8369, 0.2663, 0.3878], ["P", 0.0396, 0.7747, 0.9253], ["P", 0.4513, 0.6332, 0.8267], ["O", 0.3113, 0.9535, 0.7658], ["O", 0.9676, 0.7832, 0.7012], ["O", 0.1238, 0.6222, 0.3752], ["P", 0.3929, 0.5844, 0.9362], ["O", 0.6633, 0.5486, 0.4358], ["O", 0.1697, 0.8045, 0.6729], ["O", 0.122, 0.0815, 0.4383], ["O", 0.6491, 0.1685, 0.9165], ["O", 0.5192, 0.5441, 0.6756], ["O", 0.8696, 0.6775, 0.8004], ["P", 0.0863, 0.1047, 0.9557], ["O", 0.9641, 0.8469, 0.9045], ["O", 0.8225, 0.3979, 0.4388], ["P", 0.653, 0.5253, 0.8613], ["O", 0.0684, 0.9555, 0.4856], ["O", 0.5495, 0.3426, 0.7913], ["P", 0.1814, 0.8212, 0.552], ["P", 0.1771, 0.2939, 0.7192], ["P", 0.2183, 0.5495, 0.7287], ["P", 0.0064, 0.0215, 0.4555], ["O", 0.0764, 0.1189, 0.5435], ["O", 0.639, 0.3734, 0.4754], ["O", 0.4175, 0.5407, 0.9024], ["P", 0.7834, 0.481, 0.9231], ["O", 0.176, 0.131, 0.6052], ["O", 0.6285, 0.3494, 0.4106], ["O", 0.4597, 0.9117, 0.8922], ["O", 0.5118, 0.1556, 0.9676], ["O", 0.742, 0.5351, 0.9577], ["O", 0.2428, 0.205, 0.3987], ["O", 0.7357, 0.2096, 0.6247], ["P", 0.1843, 0.2035, 0.8945], ["O", 0.1704, 0.9401, 0.5735], ["O", 0.27, 0.9715, 0.702], ["O", 0.0248, 0.9973, 0.967], ["O", 0.8232, 0.9642, 0.8387], ["O", 0.4949, 0.5746, 0.7372], ["O", 0.0203, 0.2221, 0.962], ["O", 0.6399, 0.3743, 0.7347], ["P", 0.854, 0.6618, 0.8362], ["P", 0.4879, 0.3713, 0.8263], ["O", 0.0817, 0.652, 0.9082], ["P", 0.5732, 0.8916, 0.9078], ["O", 0.0517, 0.4413, 0.8878], ["O", 0.4886, 0.5523, 0.3976], ["O", 0.6187, 0.1286, 0.3798], ["P", 0.6818, 0.4095, 0.4427], ["O", 0.4362, 0.4048, 0.6302], ["O", 0.2541, 0.2689, 0.6911], ["O", 0.2277, 0.9863, 0.3895], ["O", 0.4994, 0.5913, 0.9616], ["O", 0.851, 0.7764, 0.3961], ["O", 0.671, 0.5255, 0.9], ["O", 0.8535, 0.9821, 0.3787], ["O", 0.5902, 0.9682, 0.9424], ["P", 0.0873, 0.1611, 0.757], ["O", 0.5827, 0.7473, 0.4158], ["O", 0.3171, 0.931, 0.6391], ["O", 0.7933, 0.75, 0.8596], ["O", 0.2545, 0.5951, 0.7613], ["O", 0.6515, 0.5305, 0.7778], ["O", 0.7764, 0.3477, 0.7867], ["O", 0.3098, 0.9056, 0.4453], ["O", 0.8094, 0.3575, 0.9203], ["O", 0.916, 0.4751, 0.3876], ["O", 0.4155, 0.7331, 0.6959], ["O", 0.9947, 0.7265, 0.9598], ["O", 0.1659, 0.8318, 0.9326], ["O", 0.3235, 0.5271, 0.7026], ["P", 0.4378, 0.6097, 0.7018], ["O", 0.3699, 0.3767, 0.3722], ["O", 0.2297, 0.7277, 0.5721], ["O", 0.9707, 0.6198, 0.8552], ["P", 0.9089, 0.3588, 0.4095], ["P", 0.1039, 0.0617, 0.5749], ["O", 0.386, 0.3569, 0.991], ["P", 0.2233, 0.9463, 0.7399], ["O", 0.6561, 0.4082, 0.6488], ["P", 0.1612, 0.0997, 0.4014], ["O", 0.6236, 0.8513, 0.8292], ["O", 0.9817, 0.3555, 0.604], ["O", 0.0129, 0.1652, 0.7863], ["O", 0.0191, 0.2003, 0.6508], ["P", 0.0025, 0.558, 0.8897], ["O", 0.0494, 0.2328, 0.7225], ["O", 0.2119, 0.2309, 0.7551], ["P", 0.3311, 0.9054, 0.4091], ["O", 0.7726, 0.5393, 0.8441], ["O", 0.9166, 0.1048, 0.4645]]}, "definitions": "The barrier for holes is the channel's valence edge less the insulator's, and that for electrons is the insulator's conduction edge less the channel's. By our own rule, the glass's valence edge passes over one filled level for every 20 anions, which in oxides usually puts it 0.2 to 0.7 eV under the highest, and with nitrogen can put it further. Its conduction edge passes over up to as many empty levels that are spread over fewer than ten atoms.", "notes_on_the_results": {"why_null": "Most of this design's stacks have no gap, so charge can cross their interfaces and pin the line-up. The mean barriers are left null, as are those of each stack with no gap."}, "run_times": ["r²SCAN and HSE06 on the channel's crystal in our DFT code (8 atoms): 44 s on 16 vCPUs (Intel Xeon).", "melt, quench and vibrations of the glass with PET-MAD, 6 runs (112 atoms): 2,227 to 4,585 s each on 4 vCPUs (AMD EPYC).", "r²SCAN relaxation of the glass in our DFT code, 6 runs (112 atoms): 419 to 1,302 s each on 16 vCPUs (AMD EPYC, Intel Xeon).", "levels of the glass in our DFT code, once with HSE06 and twice with dielectric-dependent PBE0, 6 runs (112 atoms): 231 to 445 s each on 16 vCPUs (AMD EPYC, Intel Xeon).", "melt and quench of the insulator on the channel with PET-MAD, 10 runs (237 atoms): 768 to 1,242 s each on 16 vCPUs (AMD EPYC, Intel Xeon).", "r²SCAN relaxation of the stack in our DFT code, 10 runs (237 atoms): 431 to 794 s each on 16 vCPUs (AMD EPYC, Intel Xeon)."]}